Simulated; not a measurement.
{"formula": "Cs2Tm2USe6", "space_group": "C2/m", "property": "altermagnetism and spin splitting", "method": {"name": "r²SCAN+rVV10", "program": "our DFT code", "known_error": "Its classing of a given order agreed with a second analysis for all 137 antiferromagnets in our tests, so it is as sure as the calculated order and structure."}, "notes": ["These values belong to the calculated collinear order, which may well not be the real one, and another order would have others.", "The class leaves out the moments of the 4f electrons that are held in the core, and so holds only while those have no order of their own.", "The values leave out spin–orbit coupling.", "The remaining notes are on the crystal's structure and ground state.", "Tm is calculated as trivalent, with its 4f electrons held in the core, so their moment and levels are left out. Its PAW file is pslibrary's, regenerated with an added f projector that was set by agreement with VASP.", "Tm's empty 4f level may really lie below the conduction band, and narrow the gap.", "A partly filled 5f shell has several states in r²SCAN, and a calculation can end in one that is up to 0.1 eV per atom above the lowest, with another gap and another ranking of the magnetic orders.", "The moments on uranium are the spins alone, without the orbital moment, which opposes the spin and is usually as large or larger. The real moments on uranium, and their order, may be quite different, or they may vanish.", "r²SCAN puts the filled 5f levels of uranium too high and the empty ones too low, so the real gap may be much wider than r²SCAN's.", "The ground state's values with spin–orbit coupling are our DFT code's without it, plus the changes that VASP finds in r²SCAN, since our DFT code can't add it with our PAW files that hold 4f electrons in the core.", "r²SCAN+rVV10 can choose the wrong magnetic order, or give one to a crystal that really has none."], "caution": "The crystal's structure or ground state is in some doubt; see the notes after the results.", "structure": {"cell": {"a": 7.099, "b": 12.328, "c": 8.819, "beta": 105.64}, "sites": [["Cs", "4g", 0, 0.1668, 0], ["Tm", "4h", 0, 0.3333, 0.5], ["U", "2c", 0, 0, 0.5], ["Se", "4i", 0.2747, 0, 0.3166], ["Se", "8j", 0.229, 0.1671, 0.6832]], "relaxed_in": "r²SCAN+rVV10", "starting_structure": "a calculated one from the Alexandria database"}, "values": {"is_altermagnet_without_4f_moments": false, "largest_spin_moment_within_a_sphere_without_4f_moments_μB": 1.98}, "ground_state": {"method": "r²SCAN+rVV10", "program": "our DFT code", "energy_above_hull_meV_per_atom": 0, "magnetic_order_without_4f_moments": "antiferromagnetic", "kind_of_order_is_decided_in_this_method": false}, "notes_on_the_results": {"notes": ["In the calculated order, spins are opposed in 2/3 of the U–U pairs at 7.11 Å and in none at 8.82 Å. The real crystal's pattern can be another.", "It isn't an altermagnet, since a translation takes one spin's atoms to the other's, which makes the two spins' bands the same at every k-point. None of the orders that were searched is one.", "The remaining notes are on the crystal's structure and ground state.", "The magnetic order is undecided, since the lowest states are too close to rank with confidence. The spins lie 7.1 Å or more apart and hardly couple, so they would be paramagnetic at all but the lowest temperatures.", "The gap depends on the order: in r²SCAN+rVV10 and on the same k-points, another state, with a net moment of 2.0 μB per formula unit, has a gap that is 0.08 eV narrower."]}}